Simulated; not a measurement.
{"formula": "ZrRu5Al4", "space_group": "P4/mmm", "property": "relaxed structure and formation energy", "method": {"name": "r²SCAN", "program": "dft", "known_error": "On alloys and other crystals with few anions or none in our tests, it missed measured formation enthalpies by 0.05 eV per atom and volumes by 1.5% on average. Its competing phases and elements may have used any of our builds. Put on one zero, their energies agreed within 0.13 meV per atom in nine of ten, but about one magnetic run in fifty ended in another state."}, "notes": ["A learned potential took the relaxation's first steps, and DFT finished it. No distortion of lower symmetry was looked for, except any that an order of spins or orbitals brings, so the crystal may be unstable against one.", "The hull is built from a list of measured and predicted phases of these elements, in the same method. Most of those were relaxed by a learned potential and then loosely by DFT, which in a few left the potential's cell as it was.", "In our tests the cohesive energies of 22 transition metals missed by 0.4 eV per atom on average, and a compound carries its elements' errors in proportion.", "The states at the Fermi level are averaged over about 0.1 eV.", "A label such as Ru1 counts that element's sites, in the structure's order.", "The formation energy is relative to ω-Zr (lower in r²SCAN than its usual form), hcp Ru and fcc Al.", "Our list of phases has no other structure of this formula, so none was compared."], "structure": {"cell": {"a": 3.065, "c": 15.021}, "sites": [["Zr", "1a", 0, 0, 0], ["Ru", "1d", 0.5, 0.5, 0.5], ["Ru", "2h", 0.5, 0.5, 0.1106], ["Ru", "2h", 0.5, 0.5, 0.3054], ["Al", "2g", 0, 0, 0.2096], ["Al", "2g", 0, 0, 0.4029]], "relaxed_in": "r²SCAN", "before_relaxation": {"source": "a calculated one from the Alexandria database", "space_group": "P4/mmm", "cell": {"a": 3.089, "c": 15.12}, "sites": [["Zr", "1a", 0, 0, 0], ["Ru", "1d", 0.5, 0.5, 0.5], ["Ru", "2h", 0.5, 0.5, 0.1106], ["Ru", "2h", 0.5, 0.5, 0.305], ["Al", "2g", 0, 0, 0.2093], ["Al", "2g", 0, 0, 0.4026]]}}, "values": {"formation_energy_eV_per_atom": -0.681, "energy_above_hull_meV_per_atom": 45, "cohesive_energy_eV_per_atom": 5.84, "band_gap_eV": 0.0, "states_at_fermi_level_per_eV_per_atom": 0.75, "unenhanced_sommerfeld_coefficient_mJ_per_K2_per_mol_of_atoms": 1.76, "density_g_per_cm3": 8.29, "volume_Å3_per_atom": 14.11, "magnetic_order": "none", "dimensions_of_bonding": 3, "is_polar": false, "nearest_neighbours_Å": {"Ru–Al": 2.6, "Zr–Ru": 2.73}, "neighbours": {"Zr": "8 Ru at 2.73 Å, 4 Zr at 3.06 Å and 2 Al at 3.15 Å", "Ru1": "8 Al at 2.61 Å and 6 Ru (2 at 2.92 and 4 at 3.06 Å)", "Ru2": "4 Al at 2.63 Å, 4 Zr at 2.73 Å and 5 Ru (1 at 2.93 and 4 at 3.06 Å)", "Ru3": "8 Al (4 at 2.60 and 4 at 2.62 Å) and 6 Ru (1 at 2.92, 1 at 2.93 and 4 at 3.06 Å)", "Al1": "8 Ru (4 at 2.60 and 4 at 2.63 Å), 5 Al (1 at 2.90 and 4 at 3.06 Å) and 1 Zr at 3.15 Å", "Al2": "8 Ru (4 at 2.61 and 4 at 2.62 Å) and 6 Al (1 at 2.90, 1 at 2.92 and 4 at 3.06 Å)"}, "lowest_mixture_of_other_formulas": [{"formula": "ZrRu4Al3", "space_group": "P4/mmm", "share_of_atoms": 0.8, "formation_energy_eV_per_atom": -0.73, "structure_is_from": "Alexandria"}, {"formula": "RuAl", "space_group": "Pm-3m", "share_of_atoms": 0.2, "formation_energy_eV_per_atom": -0.712, "structure_is_from": "the Materials Project"}], "energy_above_that_mixture_meV_per_atom": 45}, "notes_on_the_results": {"notes": ["No lower state came from starting with parallel or opposed spins. The first, coarse run had moments, which died in the relaxation."]}, "run_times": {"relaxation_and_ground_state": ["The learned potential PET-MAD, first guess at the structure, which DFT may not use (10 atoms): 19 s on 4 vCPUs (AMD EPYC).", "r²SCAN single point, 10 runs: from 5 s (10 atoms, 256 k-points, light settings) to 27 s (10 atoms, 256 k-points, spin-polarised, light settings) on 4 vCPUs, summing to 2.3 min.", "r²SCAN single point (20 atoms, 128 k-points, spin-polarised, light settings): 9 s on 16 vCPUs (AMD EPYC).", "r²SCAN relaxation, 2 runs (10 atoms, 288 k-points, spin-polarised, 5 steps): 11 to 36 s each on 16 vCPUs.", "r²SCAN single point with band energies (10 atoms, 324 k-points, bands at 162 k-points): 6 s on 16 vCPUs (AMD EPYC).", "Together these used 27 vCPU-minutes."]}}